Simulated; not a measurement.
{"formula": "C14H15NOS", "space_group": "Pc", "property": "Bader charges", "method": {"name": "r²SCAN+rVV10, with Bader's analysis of the density", "program": "our DFT code", "known_error": "In our tests on over 100 crystals, our DFT code's and VASP's mean charges of an element differed by 0.01 e in the median, and by about 0.3 e at most, in perchlorates, where our DFT code's match a calculation with all the electrons."}, "notes": ["Sites are numbered by element in the order of the structure's list, and are given only where an element's atoms differ by 0.05 e or more.", "A Bader charge is not an oxidation state: in a salt it's usually smaller, and in an alloy it also counts how the atoms share the space.", "Our own script averages the atoms' charges, and gives any maximum of the density on a bond between two like atoms of a non-metal or metalloid to those atoms.", "The remaining notes are on the crystal's structure and ground state.", "In a crystal of molecules, the gap in r²SCAN+rVV10 was typically 35 to 45% narrower than by G₀W₀ in our tests."], "structure": {"cell": {"a": 12.583, "b": 5.703, "c": 8.365, "beta": 90.42}, "sites": [["C", "2a", 0, 0.028, 0], ["C", "2a", 0.0378, 0.3488, 0.6521], ["C", "2a", 0.0693, 0.125, 0.6039], ["C", "2a", 0.103, 0.486, 0.7486], ["C", "2a", 0.1692, 0.0461, 0.6534], ["C", "2a", 0.2022, 0.4035, 0.7993], ["C", "2a", 0.2352, 0.182, 0.7496], ["C", "2a", 0.4813, 0.2572, 0.1112], ["C", "2a", 0.52, 0.0857, 0.0073], ["C", "2a", 0.5481, 0.4357, 0.1658], ["C", "2a", 0.6244, 0.095, 0.9563], ["C", "2a", 0.6528, 0.4434, 0.1144], ["C", "2a", 0.6918, 0.2744, 0.0092], ["C", "2a", 0.8915, 0.0855, 0.0704], ["H", "2a", 0.0426, 0.1904, 0.9746], ["H", "2a", 0.0766, 0.3423, 0.2872], ["H", "2a", 0.1968, 0.1241, 0.1142], ["H", "2a", 0.2333, 0.3228, 0.4475], ["H", "2a", 0.313, 0.1167, 0.7847], ["H", "2a", 0.3117, 0.4476, 0.9751], ["H", "2a", 0.356, 0.3373, 0.2462], ["H", "2a", 0.4671, 0.0531, 0.4674], ["H", "2a", 0.5183, 0.4311, 0.7468], ["H", "2a", 0.6539, 0.0366, 0.374], ["H", "2a", 0.7047, 0.4166, 0.6554], ["H", "2a", 0.8423, 0.0712, 0.5816], ["H", "2a", 0.8983, 0.1665, 0.1885], ["H", "2a", 0.9609, 0.4165, 0.6144], ["H", "2a", 0.9864, 0.0562, 0.3842], ["O", "2a", 0.3771, 0.2445, 0.1498], ["N", "2a", 0.2716, 0.4561, 0.3916], ["S", "2a", 0.8235, 0.2914, 0.9365]], "relaxed_in": "r²SCAN+rVV10", "starting_structure": "a measured one from the Crystallography Open Database"}, "values": {"mean_charges_e": {"C": 0.02, "H": 0.14, "O": -1.24, "N": -1.22, "S": 0.0}, "charges_of_unlike_sites_e": {"C1": 0.03, "C2": -0.05, "C3": -0.03, "C4": -0.04, "C5": -0.06, "C6": 0.35, "C7": -0.05, "C8": 0.53, "C9": -0.03, "C10": -0.04, "C11": -0.02, "C12": -0.02, "C13": -0.15, "C14": -0.08, "H1": 0.03, "H2": 0.05, "H3": 0.06, "H4": 0.42, "H5": 0.06, "H6": 0.44, "H7": 0.62, "H8": 0.06, "H9": 0.06, "H10": 0.07, "H11": 0.07, "H12": 0.05, "H13": 0.03, "H14": 0.07, "H15": 0.01}, "mean_basin_volumes_Å3": {"C": 10.6, "H": 5.9, "O": 15.7, "N": 15.5, "S": 27.6}}, "ground_state": {"method": "r²SCAN+rVV10", "program": "our DFT code", "energy_above_hull_meV_per_atom": 151, "magnetic_order": "none"}, "notes_on_the_results": {"notes": ["The remaining notes are on the crystal's structure and ground state.", "Its volume ends 5% smaller than in the measured structure from which it began. The calculation leaves out thermal and zero-point expansion."]}, "run_times": {"this_property": ["Our DFT code, r²SCAN+rVV10 single point with Bader charges (64 atoms, 80 k-points): 40 s on 16 vCPUs (AMD EPYC)."]}}